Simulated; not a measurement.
{"material": "amorphous La₂Si₂O₇", "defect": "C in place of Si", "method": "These results are calculated by density functional theory, in the hybrid HSE06 unless a key names another functional. The film is modelled by 6 periodic cells, with no surface, which were chosen from 8 for a low energy, a wide gap and few dangling bonds. First the learned potential PET-MAD-S 1.6 quenched them from the melt at about 70 K/ps, with springs to keep hot anions from pairing. r²SCAN then aged each by keeping whichever of over 100 local disturbances lowered it, and r²SCAN+rVV10 relaxed it to zero stress. Plain r²SCAN then relaxed its atoms once more. Each site is a random Si atom of a cell. The film only relaxes about the defect, and isn't melted or annealed with it, so an impurity that was there during growth may be bonded otherwise. Our plane-wave PAW DFT code relaxed each charge at fixed volume and spin, first in r²SCAN (500 eV) from distorted starts and from the neighbouring charges' structures, and then in HSE06 (450 eV) from the best of those, at Γ. Spin–orbit coupling and zero-point motion are left out. Charged cells have Kumagai and Oba's correction, and vertical levels that of Gake et al., both in our own code, with the film's dielectric constants from perturbation theory in r²SCAN, at Γ in one to three of its cells.", "known_error": "In our tests, mostly on vacancies, H and main-group guests in oxides and nitrides, a site's thermodynamic level in HSE06 moved by 0.05 eV in VASP at the same structures (root mean square), by 0.2 in a cell four times as large, and by 0.2 with 60% more starts, which moved a mean of six sites by 0.1. Most hardly moved, and a few by 1 eV or more. Those starts moved HSE06's vertical levels by 0.4 eV, and formation energies in both HSE06 and r²SCAN by 0.2, apart from two sites in Si₃N₄. Where we compared them, HSE06's gaps of such cells lay from about 1.5 eV under measured ones (SiO₂ and AlN) to about 1 over (Nb₂O₅), so whether a level near an edge is in a real film's gap isn't settled.", "check_against_measurements": "In HSE06, eleven vertical levels in amorphous oxides were 0.9 eV from measured absorption, photoemission and detrapping energies (root mean square), which misses our bar of 0.6, though an absorption also has the attraction that these leave out. The error in a change was 1.2 eV, against 2.1 for predicting none. HSE06's thermodynamic levels in two silicate glasses failed against redox potentials in melts: under 80% of pairs were in order, and changes were worse than predicting none. A melt compensates each charge and these cells don't, and the errors follow the defect's charge, by about 1 eV for each unit.", "definitions": "A level is the Fermi level at which two relaxed charges are equal in energy, whatever barrier lies between them. A vertical level keeps the atoms of its first charge, and has no attraction between electron and hole. Each method's edges are its own highest filled and lowest empty levels of the same cell with nothing added. They can be tail states, and they and the film's own traps can lie on the miscoordinated atoms that a fast quench leaves. U is the level at which a charge gains an electron less that at which it loses one. It is given only at sites where every carrier is on or beside the defect, and the spin on the C changes in both steps with no bond between anions made or broken, so its mean needn't be the difference of the mean levels. A carrier counts as spread if under about half of it lies in a sphere of 15 atoms' volume. So small a cell can't hold a shallow, hydrogen-like state. A state with no unpaired electron is spin-restricted. Each method has its own state of each charge, which is the lowest that it found, except that one with a spread carrier has to be 0.7 eV lower to count, and one with a carrier trapped elsewhere 0.5 eV. Charges that weren't tried can be lower, as the film itself can trap further carriers. A bond is any contact within 0.45 Å of the covalent radii's sum that no third atom bridges at over 80°. Formation energies have the Fermi level at the method's own valence edge, and exchange atoms with graphite and Si. They leave out what the glass itself gained, where undoing the defect shows a gain. If the C held all the change, its formal valence would be the charge plus 4. An atom's spin or share is that in its Voronoi cell.", "charges_tried": ["+1", "0", "−1", "−2"], "site": "2 of 6", "place_angstrom": [2.63, 5.58, 6.24], "bonds_of_the_Si_that_was_there_in_r2scan": "O at 1.61, O at 1.62, O at 1.64, O at 1.65 Å", "the_host_cells_atoms_by_number_of_bonds_in_r2scan": {"La": {"6": 3, "7": 6, "8": 11}, "O": {"2": 3, "3": 46, "4": 21}, "Si": {"4": 20}}, "structure_before_relaxing_made_from_the_r2scan_host": {"lattice_angstrom": [[11.827, -0.189, -0.436], [-0.199, 11.083, 0.387], [-0.418, 0.364, 11.994]], "positions_angstrom": {"La1": [1.03, 6.84, 3.81], "La2": [10.43, 5.67, 6.01], "La3": [8.43, 5.66, 9.57], "La4": [3.99, 1.27, 1.88], "La5": [2.91, 9.39, 6.31], "La6": [5.82, 4.3, 0.14], "La7": [7.05, 10.59, 5.03], "La8": [8.84, 6.11, 2.24], "La9": [1.8, 6.75, 9.69], "La10": [2.69, 10.22, 9.88], "La11": [7.77, 9.98, 1.3], "La12": [11.55, 1.12, 1.29], "La13": [2.99, 3.25, 8.86], "La14": [9.23, 2.0, 6.92], "La15": [5.1, 6.84, 8.0], "La16": [2.03, 3.06, 4.61], "La17": [10.99, 10.38, 5.57], "La18": [5.8, 3.87, 4.61], "La19": [10.89, 8.59, 11.68], "La20": [8.29, 9.49, 8.28], "O21": [2.77, 7.09, 5.68], "O22": [8.95, 10.99, 6.29], "O23": [1.11, 5.15, 5.8], "O24": [4.07, 0.0, 7.26], "O25": [2.17, 2.31, 6.85], "O26": [2.13, 4.99, 2.81], "O27": [11.23, 2.18, 9.66], "O28": [1.05, 8.43, 1.99], "O29": [6.11, 4.75, 8.75], "O30": [0.45, 8.97, 9.79], "O31": [10.27, 4.05, 8.0], "O32": [6.45, 2.63, 1.75], "O33": [5.21, 0.39, 9.42], "O34": [1.73, 1.18, 9.04], "O35": [5.89, 10.26, 2.7], "O36": [4.79, 6.58, 1.01], "O37": [1.58, 9.41, 4.34], "O38": [9.56, 0.3, 8.83], "O39": [3.09, 4.09, 12.76], "O40": [-0.1, 6.92, 8.24], "O41": [9.83, 8.36, 1.66], "O42": [7.16, 8.4, 6.33], "O43": [2.78, 8.4, 11.36], "O44": [4.95, 7.71, 3.37], "O45": [5.21, 2.36, 7.78], "O46": [7.23, 3.42, 6.64], "O47": [10.95, 10.37, 3.06], "O48": [11.35, 2.41, 3.29], "O49": [6.78, 0.2, 7.2], "O50": [1.0, 4.36, 9.55], "O51": [6.89, 7.72, 9.32], "O52": [4.47, 0.16, -0.29], "O53": [9.88, 7.75, 9.54], "O54": [4.22, 6.35, 10.51], "O55": [8.41, 6.4, 4.69], "O56": [9.17, 1.73, 11.07], "O57": [7.08, 7.73, 1.85], "O58": [10.85, 7.92, 4.13], "O59": [8.65, 9.45, 3.68], "O60": [6.31, 5.38, 2.65], "O61": [6.08, 6.04, 5.99], "O62": [8.91, 3.49, 2.67], "O63": [4.16, 2.32, 3.9], "O64": [11.52, 1.29, 6.61], "O65": [6.67, 1.3, 11.32], "O66": [3.29, 8.36, 8.47], "O67": [7.57, 3.89, 11.29], "O68": [4.69, 9.82, 4.89], "O69": [1.9, 2.44, 2.27], "O70": [10.53, 5.81, 0.51], "O71": [3.0, 5.49, 7.84], "O72": [7.98, 9.22, 11.2], "O73": [10.54, 4.64, 10.42], "O74": [7.57, 2.56, 9.08], "O75": [4.69, 2.82, 10.55], "O76": [8.45, 6.34, 7.27], "O77": [5.42, 8.64, 11.3], "O78": [10.81, 5.09, 3.42], "O79": [3.41, 9.66, 2.52], "O80": [0.43, 6.75, 11.61], "O81": [10.78, 11.03, 11.55], "O82": [7.37, 1.86, 4.06], "O83": [1.22, 10.73, 7.26], "O84": [10.42, 8.93, 7.3], "O85": [7.2, 6.57, 11.58], "O86": [9.87, 3.5, 5.2], "O87": [1.48, 11.13, 2.13], "O88": [0.69, 4.02, 0.8], "O89": [3.65, 4.54, 5.53], "O90": [8.69, 1.0, 1.83], "Si91": [10.1, 8.98, 3.14], "Si92": [1.76, 9.68, 2.75], "Si93": [4.15, 7.63, 11.54], "Si94": [7.51, 6.82, 5.98], "Si95": [6.5, 3.36, 8.05], "Si96": [6.91, 8.04, 10.94], "Si97": [-0.56, 5.61, 12.13], "Si98": [1.21, 1.16, 7.49], "Si99": [10.27, 0.93, 10.11], "Si100": [11.28, 3.74, 9.22], "Si101": [10.29, 3.56, 3.65], "Si102": [7.83, 2.18, 2.52], "Si103": [4.75, 9.32, 3.36], "Si104": [7.74, 2.42, 10.74], "Si105": [2.14, 3.92, 1.61], "Si106": [5.8, 6.87, 2.28], "Si107": [11.1, 8.06, 8.48], "Si108": [5.38, 0.68, 7.8], "Si109": [5.1, 1.28, 10.8], "C110": [2.63, 5.58, 6.24]}}, "gap_in_hse06_ev": 5.89, "gap_in_r2scan_ev": 4.62, "levels": [{"charges": "+1/0", "above_valence_edge_in_hse06_ev": 0.61, "below_conduction_edge_in_hse06_ev": 5.28, "above_valence_edge_in_r2scan_ev": -0.11, "notes_on_hse06": ["Here the spin changes on the atoms beside the C, and hardly on the C itself."]}, {"charges": "0/−1", "above_valence_edge_in_hse06_ev": 5.68, "below_conduction_edge_in_hse06_ev": 0.22, "above_valence_edge_in_r2scan_ev": 4.7}, {"charges": "−1/−2", "above_valence_edge_in_hse06_ev": 3.69, "below_conduction_edge_in_hse06_ev": 2.2, "above_valence_edge_in_r2scan_ev": 2.83}, {"charges": "0/−2", "above_valence_edge_in_hse06_ev": 4.68, "below_conduction_edge_in_hse06_ev": 1.21, "above_valence_edge_in_r2scan_ev": 3.77}], "vertical_levels": [{"from_charge": "+1", "to_charge": "0", "above_valence_edge_in_hse06_ev": 2.31, "below_conduction_edge_in_hse06_ev": 3.58}, {"from_charge": "−1", "to_charge": "0", "above_valence_edge_in_hse06_ev": 3.16, "below_conduction_edge_in_hse06_ev": 2.73}, {"from_charge": "−2", "to_charge": "−1", "above_valence_edge_in_hse06_ev": 1.31, "below_conduction_edge_in_hse06_ev": 4.58}], "u_by_charge_in_hse06_ev": {"−1": -1.98}, "gained_by_the_glass_itself_in_hse06_ev": 0.04, "states_in_hse06": [{"charge": "+1", "unpaired_electrons": 1, "carriers": "on or beside the defect", "lowest_of_the_charges_tried_at_fermi_levels": "below 0.61 eV", "formation_energy_in_r2scan_ev": 4.77, "correction_included_in_hse06_ev": 0.06, "bonds_of_the_added_C": "O at 1.26, O at 1.28, O at 1.30 Å", "atoms_with_most_spin": [{"atom": "O71", "spin": 0.92, "from_the_added_atom_angstrom": 2.7, "bonds": "La at 2.37, La at 2.40, La at 2.52 Å"}], "other_minima": [{"uncorrected_energy_over_this_in_hse06_ev": -0.09, "unpaired_electrons": 1, "carriers": "some trapped elsewhere in the film"}], "unpaired_electrons_tried_in_either_method": [1], "starts": {"HSE06": 4, "r²SCAN": 12}, "largest_force_ev_per_angstrom": 0.027, "relaxed_positions_of_atoms_that_moved_over_0.15_angstrom": {"La1": [0.81, 6.72, 3.24], "La5": [2.76, 9.39, 6.31], "La12": [11.67, 0.98, 1.44], "La13": [2.79, 3.09, 9.11], "La14": [9.2, 2.07, 7.08], "La17": [10.74, 10.65, 5.5], "La19": [10.75, 8.76, 11.54], "O21": [3.21, 6.94, 6.15], "O22": [8.76, 11.12, 6.4], "O23": [1.55, 5.64, 5.43], "O24": [3.91, 0.0, 7.3], "O25": [2.0, 2.6, 6.91], "O26": [2.35, 4.98, 2.79], "O28": [0.99, 8.64, 1.72], "O30": [0.47, 9.09, 9.63], "O31": [10.17, 4.2, 8.14], "O33": [5.06, 0.41, 9.48], "O34": [1.64, 1.03, 8.86], "O37": [1.74, 8.79, 4.18], "O39": [3.27, 3.92, 12.83], "O40": [-0.07, 7.03, 8.1], "O41": [9.72, 8.61, 1.53], "O47": [11.11, 10.23, 3.14], "O48": [11.27, 2.19, 3.47], "O49": [6.6, 0.1, 7.25], "O50": [0.92, 4.48, 9.58], "O52": [4.4, 0.31, -0.22], "O53": [9.88, 7.86, 9.39], "O58": [10.68, 7.61, 3.72], "O59": [8.75, 9.54, 3.81], "O63": [4.14, 2.5, 4.0], "O68": [4.52, 9.82, 4.86], "O70": [10.91, 5.91, 0.85], "O71": [3.33, 5.27, 8.34], "O73": [10.5, 4.72, 10.6], "O78": [10.92, 4.89, 3.51], "O79": [3.48, 9.49, 2.36], "O80": [0.28, 6.98, 11.4], "O81": [10.91, 11.18, 11.62], "O83": [1.18, 11.09, 6.68], "O84": [10.42, 9.04, 7.16], "O85": [7.38, 6.62, 11.55], "O87": [1.67, 11.14, 2.65], "O88": [1.05, 4.29, 0.62], "O89": [3.6, 4.83, 5.57], "Si92": [1.87, 9.54, 2.74], "Si97": [-0.44, 5.76, 12.13], "Si98": [1.14, 1.26, 7.32], "Si100": [11.21, 3.87, 9.33], "Si101": [10.25, 3.42, 3.76], "Si105": [2.31, 3.92, 1.58], "Si107": [11.12, 8.18, 8.33], "C110": [2.81, 5.82, 5.72]}}, {"charge": "0", "unpaired_electrons": 0, "lowest_of_the_charges_tried_at_fermi_levels": "above 0.61 eV and below 4.68 eV", "formation_energy_in_r2scan_ev": 4.65, "bonds_of_the_added_C": "O at 1.25, O at 1.28, O at 1.30 Å", "unpaired_electrons_tried_in_either_method": [0], "starts": {"HSE06": 2, "r²SCAN": 15}, "largest_force_ev_per_angstrom": 0.022, "relaxed_positions_of_atoms_that_moved_over_0.15_angstrom": {"La1": [0.79, 6.73, 3.25], "La4": [4.09, 1.29, 2.02], "La12": [11.73, 0.98, 1.42], "La14": [9.28, 2.01, 7.12], "La15": [4.95, 6.63, 7.98], "La16": [2.08, 3.22, 4.58], "La17": [10.76, 10.51, 5.55], "La18": [5.96, 3.89, 4.62], "La19": [10.79, 8.73, 11.51], "O21": [3.3, 6.95, 6.01], "O22": [8.78, 11.08, 6.41], "O23": [1.6, 5.64, 5.41], "O24": [3.92, -0.03, 7.28], "O25": [2.04, 2.44, 6.77], "O26": [2.28, 4.99, 2.72], "O27": [11.02, 2.26, 9.56], "O28": [0.98, 8.63, 1.73], "O29": [6.24, 4.67, 8.72], "O31": [10.16, 4.24, 8.1], "O33": [5.01, 0.39, 9.48], "O34": [1.62, 1.06, 8.88], "O37": [1.74, 8.79, 4.18], "O38": [9.65, 0.15, 8.92], "O39": [3.25, 3.97, 12.79], "O41": [9.75, 8.67, 1.49], "O44": [5.11, 7.7, 3.5], "O46": [7.23, 3.26, 6.65], "O47": [11.12, 10.26, 3.16], "O48": [11.33, 2.27, 3.39], "O49": [6.6, 0.02, 7.29], "O52": [4.38, 0.33, -0.18], "O54": [4.33, 6.38, 10.63], "O56": [9.1, 1.6, 11.09], "O58": [10.65, 7.65, 3.7], "O59": [8.75, 9.56, 3.78], "O63": [4.18, 2.52, 3.99], "O68": [4.52, 9.92, 4.81], "O70": [10.88, 5.86, 0.86], "O71": [3.2, 5.3, 8.35], "O73": [10.46, 4.69, 10.58], "O74": [7.54, 2.41, 9.08], "O78": [10.89, 4.93, 3.56], "O79": [3.49, 9.42, 2.34], "O80": [0.33, 6.89, 11.48], "O81": [10.96, 11.19, 11.59], "O83": [1.15, 10.87, 6.85], "O87": [1.71, 11.11, 2.65], "O88": [0.94, 4.13, 0.64], "O89": [3.65, 4.83, 5.49], "Si92": [1.89, 9.52, 2.73], "Si98": [1.17, 1.18, 7.32], "Si100": [11.17, 3.86, 9.31], "Si101": [10.27, 3.43, 3.76], "Si105": [2.28, 3.9, 1.55], "Si108": [5.24, 0.62, 7.85], "C110": [2.87, 5.83, 5.65]}}, {"charge": "−1", "unpaired_electrons": 1, "carriers": "on or beside the defect", "formation_energy_in_r2scan_ev": 9.36, "correction_included_in_hse06_ev": 0.17, "bonds_of_the_added_C": "O at 1.31, O at 1.34, O at 1.39 Å", "atoms_with_most_spin": [{"atom": "C110", "spin": 0.49}, {"atom": "O21", "spin": 0.12, "from_the_added_atom_angstrom": 1.3, "bonds": "C at 1.31, La at 2.36, La at 2.53 Å"}, {"atom": "O23", "spin": 0.1, "from_the_added_atom_angstrom": 1.4, "bonds": "C at 1.39, La at 2.44, La at 2.54, La at 2.96 Å"}], "other_minima": [{"uncorrected_energy_over_this_in_hse06_ev": -0.27, "unpaired_electrons": 1, "carriers": "some trapped elsewhere in the film"}], "unpaired_electrons_tried_in_either_method": [1], "starts": {"HSE06": 2, "r²SCAN": 19}, "largest_force_ev_per_angstrom": 0.026, "relaxed_positions_of_atoms_that_moved_over_0.15_angstrom": {"La1": [0.93, 6.74, 3.43], "La4": [4.09, 1.3, 2.02], "La8": [8.94, 6.15, 2.35], "La12": [11.72, 1.04, 1.38], "La14": [9.28, 2.0, 7.06], "La15": [4.9, 6.6, 7.92], "La16": [2.11, 3.27, 4.63], "La17": [10.81, 10.44, 5.55], "O21": [3.15, 6.99, 6.14], "O22": [8.83, 11.06, 6.37], "O23": [1.45, 5.56, 5.51], "O26": [2.21, 5.0, 2.63], "O27": [11.06, 2.22, 9.57], "O28": [1.04, 8.57, 1.77], "O29": [6.25, 4.68, 8.71], "O31": [10.19, 4.17, 8.06], "O33": [5.05, 0.39, 9.48], "O34": [1.62, 1.01, 8.89], "O37": [1.75, 8.96, 4.21], "O39": [3.18, 3.93, 12.74], "O41": [9.8, 8.57, 1.52], "O44": [5.14, 7.72, 3.49], "O47": [11.11, 10.31, 3.11], "O49": [6.64, 0.05, 7.28], "O52": [4.41, 0.32, -0.19], "O54": [4.28, 6.35, 10.66], "O58": [10.74, 7.73, 3.82], "O63": [4.19, 2.5, 4.0], "O68": [4.58, 9.94, 4.81], "O70": [10.79, 5.81, 0.77], "O71": [3.22, 5.23, 8.39], "O78": [10.85, 4.97, 3.52], "O79": [3.52, 9.45, 2.36], "O81": [10.92, 11.12, 11.58], "O83": [1.17, 10.81, 6.89], "O87": [1.69, 11.12, 2.47], "O88": [0.81, 3.97, 0.67], "O89": [3.63, 4.96, 5.24], "Si92": [1.9, 9.56, 2.7], "Si98": [1.18, 1.13, 7.33], "C110": [2.76, 5.98, 5.39]}}, {"charge": "−2", "unpaired_electrons": 0, "carriers": "on or beside the defect", "lowest_of_the_charges_tried_at_fermi_levels": "above 4.68 eV", "formation_energy_in_r2scan_ev": 12.19, "correction_included_in_hse06_ev": 0.58, "bonds_of_the_added_C": "O at 1.28, O at 1.28, La at 2.72 Å", "unpaired_electrons_tried_in_either_method": [0, 2], "starts": {"HSE06": 1, "r²SCAN": 33}, "largest_force_ev_per_angstrom": 0.036, "relaxed_positions_of_atoms_that_moved_over_0.15_angstrom": {"La1": [0.73, 6.76, 3.6], "La4": [4.03, 1.44, 2.14], "La9": [1.84, 6.62, 9.61], "La10": [2.54, 10.14, 9.68], "La15": [4.96, 6.6, 7.92], "La16": [2.13, 3.64, 4.82], "La18": [6.04, 4.02, 4.6], "O21": [2.72, 7.26, 4.87], "O23": [0.76, 5.38, 5.47], "O24": [4.12, -0.13, 7.3], "O26": [2.1, 5.16, 2.67], "O28": [0.99, 8.65, 2.07], "O29": [6.27, 4.67, 8.72], "O33": [4.94, 0.43, 9.57], "O36": [4.71, 6.7, 1.06], "O37": [1.47, 9.8, 4.47], "O42": [7.3, 8.43, 6.26], "O44": [5.09, 7.8, 3.41], "O46": [7.27, 3.26, 6.64], "O48": [11.15, 2.46, 3.16], "O49": [6.78, 0.09, 7.47], "O52": [4.48, 0.41, 0.03], "O58": [10.8, 8.07, 4.12], "O59": [8.57, 9.48, 3.54], "O61": [6.28, 5.99, 6.05], "O62": [8.66, 3.52, 2.7], "O63": [4.26, 2.79, 4.09], "O64": [11.58, 1.26, 6.46], "O66": [3.12, 8.27, 8.38], "O69": [1.91, 2.59, 2.58], "O70": [10.69, 5.83, 0.61], "O71": [3.22, 5.24, 8.26], "O76": [8.59, 6.42, 7.29], "O78": [10.55, 5.1, 3.31], "O79": [3.37, 9.68, 2.67], "O82": [7.24, 1.79, 4.01], "O87": [1.55, 11.29, 2.18], "O89": [3.79, 5.38, 5.27], "O90": [8.56, 1.04, 1.76], "Si92": [1.73, 9.85, 2.87], "Si101": [10.09, 3.57, 3.6], "Si102": [7.68, 2.16, 2.49], "Si108": [5.36, 0.6, 7.95], "Si109": [5.03, 1.36, 10.93], "C110": [3.58, 6.61, 5.58]}}]}